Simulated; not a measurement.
{"material": "amorphous B₀.₅Si₀.₅O₀.₃₉N₀.₉₁ on GaN", "family": "amorphous insulators on GaN and silicon carbide", "design": {"channel": "GaN", "host": "Si", "guest": "B", "share": 0.5, "nitrogen": 0.7}, "what": "one periodic stack of amorphous B₀.₅Si₀.₅O₀.₃₉N₀.₉₁ and GaN(0001), with two interfaces", "formula": "Ga120B31H18N181O26Si31", "method": "Quenched from the melt with the learned potential PET-MAD, and partly relaxed in r²SCAN with the channel's inner planes held. The barriers use this stack's line-up, HSE06 edges for the channel, and dielectric-dependent PBE0 edges for the vibrating glass. The channel is two mirrored halves, whose backs are capped with hydrogen and face each other across a gap.", "check_against_measurements": {"summary": "Barriers for holes were compared with 18 photoemission values from three groups, mostly of simple oxides on GaN. A change of insulator within one group's values was 0.63 eV off, against 1.03 eV for predicting no change, but among the metal oxides alone it was hardly better than predicting no change. Barriers for electrons failed the same check (1.6 eV off, no better than no change), and oxynitrides, the interface's own dipole and the other properties are unchecked.", "properties": {"barrier for holes": {"bar": "missed, with an error in a change of 0.63 eV, where 0.5 was allowed and predicting no change gives 1.03", "least_change_taken_as_resolved": "0.65 eV"}}, "failed": {"barrier for electrons": "an error in a change of 1.63 eV, against a bar of 0.50 and 1.60 for predicting no change"}}, "known_limit": "Against 12 measured cases on GaN and SiC, ten of this method's conduction edges were within about 0.8 eV, as often high as low. MgO's was about 3 eV too low, and that of an oxide of Al and Ti 1.5 eV too high. So a change in the barrier for electrons between insulators was no better than predicting none.", "caveats": ["By our own rule, a cell is partly crystallised if its cations' strongest Bragg peak is over half a perfect crystal's. Glassy ones have 0.15 to 0.4 of it, and some lie between.", "The hybrid's gaps of these glasses can miss those of real films by about 2 eV either way. Silica's is 9.9 eV against a measured 8.9 (Afanas'ev and Stesmans, 2000), and MgO's barriers on GaN are 2.3 eV for holes and 0.1 for electrons, against a measured 1.2 and 2.8 (Supardan and colleagues, 2019)."], "against_photoemission": "This very pair wasn't compared. In the check's Si₃N₄ on GaN, the barrier for holes is 0.53 eV above one group's measured value. Nitrogen moves the valence edge, and this design may miss by another amount.", "quench_ps": 13.8, "partly_crystallised": false, "strongest_bragg_peak_of_the_cations": 0.14, "barriers_ev": {"electrons": 2.539, "holes": 0.528}, "r2scan_gap_at_one_k_point_ev": 1.614, "largest_force_left_ev_angstrom": 0.052, "structure_from_learned_potential": {"lattice_angstrom": [[9.567, 5.524, 0.0], [-9.567, 5.524, 0.0], [0.0, 0.0, 46.692]], "sites_fractional": [["Ga", 0.0063, 0.5059, 0.6025], ["Ga", 0.1693, 0.8336, 0.6019], ["Ga", 0.9989, 0.0128, 0.6002], ["Ga", 0.1756, 0.3359, 0.5999], ["Ga", 0.3292, 0.6549, 0.6016], ["Ga", 0.3226, 0.1575, 0.5988], ["Ga", 0.5059, 0.5068, 0.5991], ["Ga", 0.6697, 0.8312, 0.604], ["Ga", 0.496, 0.0003, 0.5984], ["Ga", 0.6686, 0.3391, 0.5999], ["Ga", 0.8386, 0.6728, 0.6017], ["Ga", 0.8276, 0.1632, 0.6006], ["N", 0.1693, 0.6678, 0.5865], ["N", 0.332, 0.9976, 0.5853], ["N", 0.1672, 0.1706, 0.5844], ["N", 0.3384, 0.5002, 0.5852], ["N", 0.499, 0.8305, 0.5903], ["N", 0.4972, 0.3296, 0.5886], ["N", 0.6726, 0.6706, 0.586], ["N", 0.826, 0.9965, 0.5861], ["N", 0.664, 0.1708, 0.587], ["N", 0.836, 0.5021, 0.5877], ["N", 0.004, 0.8415, 0.5891], ["N", 0.0017, 0.3349, 0.5895], ["Ga", 0.1671, 0.6669, 0.5454], ["Ga", 0.3324, 0.9991, 0.5444], ["Ga", 0.1664, 0.1671, 0.5439], ["Ga", 0.3338, 0.5002, 0.5443], ["Ga", 0.5003, 0.8318, 0.5464], ["Ga", 0.4994, 0.3327, 0.5455], ["Ga", 0.6681, 0.6681, 0.5451], ["Ga", 0.8319, 0.9985, 0.5452], ["Ga", 0.6668, 0.1676, 0.5449], ["Ga", 0.8345, 0.501, 0.5455], ["Ga", 0.0008, 0.8345, 0.5462], ["Ga", 0.0005, 0.3341, 0.5462], ["N", 0.0, 0.5, 0.5316], ["N", 0.1667, 0.8333, 0.5316], ["N", 0.0, 0.0, 0.5316], ["N", 0.1667, 0.3333, 0.5316], ["N", 0.3333, 0.6667, 0.5316], ["N", 0.3333, 0.1667, 0.5316], ["N", 0.5, 0.5, 0.5316], ["N", 0.6667, 0.8333, 0.5316], ["N", 0.5, 0.0, 0.5316], ["N", 0.6667, 0.3333, 0.5316], ["N", 0.8333, 0.6667, 0.5316], ["N", 0.8333, 0.1667, 0.5316], ["Ga", 0.0, 0.5, 0.4897], ["Ga", 0.1667, 0.8333, 0.4897], ["Ga", 0.0, 0.0, 0.4897], ["Ga", 0.1667, 0.3333, 0.4897], ["Ga", 0.3333, 0.6667, 0.4897], ["Ga", 0.3333, 0.1667, 0.4897], ["Ga", 0.5, 0.5, 0.4897], ["Ga", 0.6667, 0.8333, 0.4897], ["Ga", 0.5, 0.0, 0.4897], ["Ga", 0.6667, 0.3333, 0.4897], ["Ga", 0.8333, 0.6667, 0.4897], ["Ga", 0.8333, 0.1667, 0.4897], ["N", 0.1667, 0.6667, 0.476], ["N", 0.3333, 1.0, 0.476], ["N", 0.1667, 0.1667, 0.476], ["N", 0.3333, 0.5, 0.476], ["N", 0.5, 0.8333, 0.476], ["N", 0.5, 0.3333, 0.476], ["N", 0.6667, 0.6667, 0.476], ["N", 0.8333, 1.0, 0.476], ["N", 0.6667, 0.1667, 0.476], ["N", 0.8333, 0.5, 0.476], ["N", 0.0, 0.8333, 0.476], ["N", 1.0, 0.3333, 0.476], ["Ga", 0.1667, 0.6667, 0.434], ["Ga", 0.3333, 1.0, 0.434], ["Ga", 0.1667, 0.1667, 0.434], ["Ga", 0.3333, 0.5, 0.434], ["Ga", 0.5, 0.8333, 0.434], ["Ga", 0.5, 0.3333, 0.434], ["Ga", 0.6667, 0.6667, 0.434], ["Ga", 0.8333, 1.0, 0.434], ["Ga", 0.6667, 0.1667, 0.434], ["Ga", 0.8333, 0.5, 0.434], ["Ga", 0.0, 0.8333, 0.434], ["Ga", 1.0, 0.3333, 0.434], ["N", 0.0, 0.5, 0.4203], ["N", 0.1667, 0.8333, 0.4203], ["N", 0.0, 0.0, 0.4203], ["N", 0.1667, 0.3333, 0.4203], ["N", 0.3333, 0.6667, 0.4203], ["N", 0.3333, 0.1667, 0.4203], ["N", 0.5, 0.5, 0.4203], ["N", 0.6667, 0.8333, 0.4203], ["N", 0.5, 0.0, 0.4203], ["N", 0.6667, 0.3333, 0.4203], ["N", 0.8333, 0.6667, 0.4203], ["N", 0.8333, 0.1667, 0.4203], ["Ga", 0.0, 0.5, 0.3784], ["Ga", 0.1667, 0.8333, 0.3784], ["Ga", 0.0, 0.0, 0.3784], ["Ga", 0.1667, 0.3333, 0.3784], ["Ga", 0.3333, 0.6667, 0.3784], ["Ga", 0.3333, 0.1667, 0.3784], ["Ga", 0.5, 0.5, 0.3784], ["Ga", 0.6667, 0.8333, 0.3784], ["Ga", 0.5, 0.0, 0.3784], ["Ga", 0.6667, 0.3333, 0.3784], ["Ga", 0.8333, 0.6667, 0.3784], ["Ga", 0.8333, 0.1667, 0.3784], ["N", 0.1667, 0.6667, 0.3647], ["N", 0.3333, 1.0, 0.3647], ["N", 0.1667, 0.1667, 0.3647], ["N", 0.3333, 0.5, 0.3647], ["N", 0.5, 0.8333, 0.3647], ["N", 0.5, 0.3333, 0.3647], ["N", 0.6667, 0.6667, 0.3647], ["N", 0.8333, 1.0, 0.3647], ["N", 0.6667, 0.1667, 0.3647], ["N", 0.8333, 0.5, 0.3647], ["N", 0.0, 0.8333, 0.3647], ["N", 1.0, 0.3333, 0.3647], ["H", 0.3333, 1.0, 0.3429], ["H", 0.1667, 0.1667, 0.3429], ["H", 0.3333, 0.5, 0.3429], ["H", 0.5, 0.8333, 0.3429], ["H", 0.6667, 0.6667, 0.3429], ["H", 0.6667, 0.1667, 0.3429], ["H", 0.8333, 0.5, 0.3429], ["H", 0.0, 0.8333, 0.3429], ["H", 1.0, 0.3333, 0.3429], ["Ga", 0.0026, 0.5048, 0.0005], ["Ga", 0.1738, 0.8414, 0.0015], ["Ga", 0.0061, 0.0005, 0.997], ["Ga", 0.1593, 0.3244, 0.9944], ["Ga", 0.3312, 0.6675, 0.0036], ["Ga", 0.3346, 0.1661, 0.0028], ["Ga", 0.5024, 0.5009, 0.0062], ["Ga", 0.6676, 0.8438, 0.002], ["Ga", 0.5117, 0.9935, 0.0035], ["Ga", 0.662, 0.3348, 0.9987], ["Ga", 0.8467, 0.6761, 0.9934], ["Ga", 0.8378, 0.1697, 0.999], ["N", 0.1691, 0.6709, 0.0155], ["N", 0.3453, 0.0032, 0.0143], ["N", 0.1648, 0.1666, 0.0139], ["N", 0.3291, 0.4954, 0.0102], ["N", 0.4944, 0.8228, 0.0183], ["N", 0.5013, 0.3362, 0.0162], ["N", 0.6724, 0.6725, 0.0101], ["N", 0.8415, 0.0034, 0.0133], ["N", 0.6704, 0.1707, 0.0134], ["N", 0.8317, 0.5041, 0.0113], ["N", 0.0026, 0.8346, 0.0129], ["N", 0.0035, 0.3364, 0.0126], ["Ga", 0.1663, 0.6673, 0.0566], ["Ga", 0.3345, 0.0, 0.0562], ["Ga", 0.1649, 0.1664, 0.0551], ["Ga", 0.3303, 0.4979, 0.0557], ["Ga", 0.4992, 0.8323, 0.0584], ["Ga", 0.5005, 0.3321, 0.0572], ["Ga", 0.6703, 0.6693, 0.0552], ["Ga", 0.8364, 0.0018, 0.0552], ["Ga", 0.6682, 0.1683, 0.0556], ["Ga", 0.833, 0.5013, 0.0542], ["Ga", 0.9995, 0.8337, 0.0548], ["Ga", 0.0008, 0.3335, 0.0547], ["N", 0.0, 0.5, 0.0693], ["N", 0.1667, 0.8333, 0.0693], ["N", 0.0, 0.0, 0.0693], ["N", 0.1667, 0.3333, 0.0693], ["N", 0.3333, 0.6667, 0.0693], ["N", 0.3333, 0.1667, 0.0693], ["N", 0.5, 0.5, 0.0693], ["N", 0.6667, 0.8333, 0.0693], ["N", 0.5, 0.0, 0.0693], ["N", 0.6667, 0.3333, 0.0693], ["N", 0.8333, 0.6667, 0.0693], ["N", 0.8333, 0.1667, 0.0693], ["Ga", 0.0, 0.5, 0.1112], ["Ga", 0.1667, 0.8333, 0.1112], ["Ga", 0.0, 0.0, 0.1112], ["Ga", 0.1667, 0.3333, 0.1112], ["Ga", 0.3333, 0.6667, 0.1112], ["Ga", 0.3333, 0.1667, 0.1112], ["Ga", 0.5, 0.5, 0.1112], ["Ga", 0.6667, 0.8333, 0.1112], ["Ga", 0.5, 0.0, 0.1112], ["Ga", 0.6667, 0.3333, 0.1112], ["Ga", 0.8333, 0.6667, 0.1112], ["Ga", 0.8333, 0.1667, 0.1112], ["N", 0.1667, 0.6667, 0.125], ["N", 0.3333, 1.0, 0.125], ["N", 0.1667, 0.1667, 0.125], ["N", 0.3333, 0.5, 0.125], ["N", 0.5, 0.8333, 0.125], ["N", 0.5, 0.3333, 0.125], ["N", 0.6667, 0.6667, 0.125], ["N", 0.8333, 1.0, 0.125], ["N", 0.6667, 0.1667, 0.125], ["N", 0.8333, 0.5, 0.125], ["N", 0.0, 0.8333, 0.125], ["N", 1.0, 0.3333, 0.125], ["Ga", 0.1667, 0.6667, 0.1669], ["Ga", 0.3333, 1.0, 0.1669], ["Ga", 0.1667, 0.1667, 0.1669], ["Ga", 0.3333, 0.5, 0.1669], ["Ga", 0.5, 0.8333, 0.1669], ["Ga", 0.5, 0.3333, 0.1669], ["Ga", 0.6667, 0.6667, 0.1669], ["Ga", 0.8333, 1.0, 0.1669], ["Ga", 0.6667, 0.1667, 0.1669], ["Ga", 0.8333, 0.5, 0.1669], ["Ga", 0.0, 0.8333, 0.1669], ["Ga", 1.0, 0.3333, 0.1669], ["N", 0.0, 0.5, 0.1806], ["N", 0.1667, 0.8333, 0.1806], ["N", 0.0, 0.0, 0.1806], ["N", 0.1667, 0.3333, 0.1806], ["N", 0.3333, 0.6667, 0.1806], ["N", 0.3333, 0.1667, 0.1806], ["N", 0.5, 0.5, 0.1806], ["N", 0.6667, 0.8333, 0.1806], ["N", 0.5, 0.0, 0.1806], ["N", 0.6667, 0.3333, 0.1806], ["N", 0.8333, 0.6667, 0.1806], ["N", 0.8333, 0.1667, 0.1806], ["Ga", 0.0, 0.5, 0.2225], ["Ga", 0.1667, 0.8333, 0.2225], ["Ga", 0.0, 0.0, 0.2225], ["Ga", 0.1667, 0.3333, 0.2225], ["Ga", 0.3333, 0.6667, 0.2225], ["Ga", 0.3333, 0.1667, 0.2225], ["Ga", 0.5, 0.5, 0.2225], ["Ga", 0.6667, 0.8333, 0.2225], ["Ga", 0.5, 0.0, 0.2225], ["Ga", 0.6667, 0.3333, 0.2225], ["Ga", 0.8333, 0.6667, 0.2225], ["Ga", 0.8333, 0.1667, 0.2225], ["N", 0.1667, 0.6667, 0.2362], ["N", 0.3333, 1.0, 0.2362], ["N", 0.1667, 0.1667, 0.2362], ["N", 0.3333, 0.5, 0.2362], ["N", 0.5, 0.8333, 0.2362], ["N", 0.5, 0.3333, 0.2362], ["N", 0.6667, 0.6667, 0.2362], ["N", 0.8333, 1.0, 0.2362], ["N", 0.6667, 0.1667, 0.2362], ["N", 0.8333, 0.5, 0.2362], ["N", 0.0, 0.8333, 0.2362], ["N", 1.0, 0.3333, 0.2362], ["H", 0.3333, 1.0, 0.258], ["H", 0.1667, 0.1667, 0.258], ["H", 0.3333, 0.5, 0.258], ["H", 0.5, 0.8333, 0.258], ["H", 0.6667, 0.6667, 0.258], ["H", 0.6667, 0.1667, 0.258], ["H", 0.8333, 0.5, 0.258], ["H", 0.0, 0.8333, 0.258], ["H", 1.0, 0.3333, 0.258], ["Si", 0.9651, 0.2346, 0.9363], ["O", 0.5334, 0.7251, 0.9274], ["O", 0.3947, 0.9281, 0.7849], ["B", 0.9271, 0.8987, 0.8721], ["B", 0.3204, 0.9403, 0.8817], ["N", 0.4469, 0.2855, 0.6641], ["B", 0.6897, 0.1865, 0.8373], ["B", 0.1471, 0.1046, 0.7948], ["N", 0.9511, 0.1684, 0.7887], ["B", 0.7956, 0.8491, 0.7293], ["O", 0.3194, 0.0504, 0.7431], ["Si", 0.5002, 0.8323, 0.9444], ["N", 0.2539, 0.5896, 0.8756], ["N", 0.8676, 0.5819, 0.744], ["B", 0.6189, 0.2903, 0.7955], ["Si", 0.7069, 0.8696, 0.675], ["N", 0.0062, 0.1234, 0.6342], ["O", 0.7363, 0.524, 0.8416], ["B", 0.519, 0.4091, 0.7213], ["N", 0.8239, 0.9485, 0.8717], ["N", 0.2369, 0.0815, 0.6359], ["N", 0.1287, 0.6577, 0.9153], ["N", 0.7873, 0.9239, 0.8167], ["B", 0.4632, 0.3037, 0.9532], ["N", 0.8382, 0.6942, 0.7955], ["Si", 0.2578, 0.8033, 0.8009], ["N", 0.6416, 0.2495, 0.8579], ["N", 0.0088, 0.2291, 0.7299], ["B", 0.7872, 0.6055, 0.9323], ["B", 0.8342, 0.9921, 0.9023], ["Si", 0.8236, 0.5498, 0.8123], ["O", 0.2253, 0.143, 0.912], ["O", 0.7144, 0.3799, 0.6457], ["N", 0.2433, 0.3766, 0.8558], ["B", 0.2907, 0.0843, 0.8983], ["B", 0.7806, 0.9833, 0.8449], ["O", 0.0296, 0.9765, 0.7896], ["Si", 0.6193, 0.0607, 0.6596], ["Si", 0.7502, 0.6327, 0.7613], ["N", 0.3296, 0.0604, 0.6899], ["N", 0.0931, 0.5232, 0.7256], ["Si", 0.4298, 0.8191, 0.7], ["Si", 0.1858, 0.6696, 0.6537], ["Si", 0.1654, 0.9765, 0.8398], ["B", 0.3857, 0.2218, 0.8137], ["B", 0.6801, 0.6491, 0.6445], ["N", 0.6122, 0.925, 0.9719], ["N", 0.0514, 0.5544, 0.9629], ["N", 0.372, 0.3163, 0.7117], ["N", 0.2582, 0.0181, 0.87], ["N", 0.4665, 0.2057, 0.7917], ["N", 0.8136, 0.6516, 0.6433], ["Si", 0.4316, 0.0725, 0.7683], ["Si", 0.9904, 0.1029, 0.704], ["O", 0.1889, 0.8713, 0.8201], ["N", 0.8626, 0.0317, 0.679], ["N", 0.1517, 0.183, 0.687], ["B", 0.6887, 0.3478, 0.9353], ["Si", 0.9788, 0.3588, 0.7374], ["Si", 0.1004, 0.5416, 0.8031], ["B", 0.3596, 0.2068, 0.6896], ["Si", 0.3091, 0.9977, 0.6535], ["B", 0.2583, 0.3257, 0.6986], ["O", 0.9266, 0.1266, 0.9089], ["O", 0.9818, 0.432, 0.7705], ["B", 0.6658, 0.7454, 0.9226], ["N", 0.8058, 0.3013, 0.731], ["B", 0.276, 0.6942, 0.8537], ["O", 0.6891, 0.2318, 0.8087], ["N", 0.8194, 0.1607, 0.9581], ["N", 0.5414, 0.5239, 0.6399], ["Si", 0.0278, 0.5893, 0.7526], ["Si", 0.5761, 0.6766, 0.7306], ["B", 0.4337, 0.3933, 0.6486], ["Si", 0.9095, 0.0979, 0.7542], ["N", 0.251, 0.6751, 0.8234], ["N", 0.2648, 0.5788, 0.6395], ["N", 0.5714, 0.9096, 0.6782], ["N", 0.6045, 0.3321, 0.9605], ["N", 0.4265, 0.6849, 0.7218], ["N", 0.5652, 0.376, 0.8854], ["Si", 0.7882, 0.4433, 0.7192], ["N", 0.8743, 0.7172, 0.952], ["B", 0.305, 0.4909, 0.8749], ["B", 0.2643, 0.4682, 0.6557], ["N", 0.1396, 0.4047, 0.8066], ["Si", 0.1838, 0.159, 0.9458], ["Si", 0.5253, 0.4772, 0.9059], ["N", 0.7659, 0.1043, 0.6393], ["B", 0.1972, 0.3948, 0.832], ["O", 0.4093, 0.9288, 0.7198], ["N", 0.6867, 0.7863, 0.6434], ["O", 0.4475, 0.3911, 0.9343], ["Si", 0.1825, 0.7079, 0.9501], ["Si", 0.606, 0.3097, 0.6739], ["B", 0.688, 0.042, 0.9515], ["N", 0.2994, 0.8065, 0.8743], ["O", 0.9724, 0.366, 0.9188], ["N", 0.2237, 0.8309, 0.6414], ["N", 0.2491, 0.447, 0.6876], ["N", 0.388, 0.0332, 0.9068], ["N", 0.721, 0.7712, 0.7547], ["N", 0.6222, 0.3842, 0.7075], ["O", 0.1823, 0.2302, 0.7804], ["N", 0.1218, 0.2752, 0.9533], ["O", 0.2033, 0.8507, 0.9626], ["B", 0.6196, 0.2796, 0.8876], ["Si", 0.9317, 0.8737, 0.934], ["O", 0.4232, 0.5199, 0.89], ["N", 0.2628, 0.7097, 0.6873], ["Si", 0.9789, 0.5073, 0.9296], ["N", 0.0437, 0.0019, 0.956], ["O", 0.6293, 0.1795, 0.6814], ["O", 0.4629, 0.3358, 0.831], ["N", 0.5736, 0.5245, 0.7418], ["B", 0.8817, 0.0925, 0.6506], ["N", 0.6778, 0.6218, 0.9174], ["Si", 0.8632, 0.5382, 0.655], ["Si", 0.5981, 0.3797, 0.8506], ["O", 0.3422, 0.7239, 0.9577], ["O", 0.9555, 0.5264, 0.8182], ["N", 0.334, 0.1986, 0.9642], ["O", 0.9764, 0.8771, 0.8983], ["N", 0.9859, 0.8894, 0.8444], ["N", 0.7391, 0.088, 0.8355], ["O", 0.4817, 0.0436, 0.6398], ["N", 0.5751, 0.9963, 0.9288], ["B", 0.0912, 0.2704, 0.7918], ["N", 0.1447, 0.681, 0.7776], ["O", 0.8709, 0.5114, 0.6892], ["O", 0.6995, 0.4308, 0.7899], ["N", 0.0138, 0.5563, 0.6424], ["N", 0.7043, 0.7799, 0.705], ["N", 0.2373, 0.1224, 0.8179], ["B", 0.3474, 0.008, 0.7172], ["B", 0.2259, 0.6813, 0.8927], ["Si", 0.9017, 0.8624, 0.8109], ["Si", 0.2501, 0.5773, 0.7082], ["Si", 0.7823, 0.0658, 0.8001], ["O", 0.5811, 0.1549, 0.7521], ["N", 0.6366, 0.2335, 0.9149], ["N", 0.811, 0.4857, 0.9279], ["N", 0.2796, 0.3516, 0.641], ["B", 0.7105, 0.1733, 0.748], ["N", 0.7419, 0.0716, 0.7617], ["B", 0.5278, 0.0853, 0.9177], ["N", 0.9236, 0.9801, 0.7317], ["N", 0.7824, 0.886, 0.9251], ["Si", 0.1624, 0.1727, 0.6499]]}, "structure_after_r2scan": {"lattice_angstrom": [[9.567, 5.524, 0.0], [-9.567, 5.524, 0.0], [0.0, 0.0, 46.692]], "sites_fractional": [["Ga", 0.0067, 0.5071, 0.6025], ["Ga", 0.1706, 0.8348, 0.602], ["Ga", 0.9995, 0.014, 0.6005], ["Ga", 0.1753, 0.3359, 0.6005], ["Ga", 0.3292, 0.6554, 0.6018], ["Ga", 0.3228, 0.1584, 0.5992], ["Ga", 0.506, 0.5081, 0.5994], ["Ga", 0.6703, 0.832, 0.6041], ["Ga", 0.4968, 0.0014, 0.5985], ["Ga", 0.6693, 0.3399, 0.6002], ["Ga", 0.8393, 0.6737, 0.6018], ["Ga", 0.8281, 0.164, 0.6007], ["N", 0.17, 0.669, 0.5865], ["N", 0.3329, 0.999, 0.5855], ["N", 0.1677, 0.1712, 0.5844], ["N", 0.3383, 0.5004, 0.5853], ["N", 0.4995, 0.8315, 0.5902], ["N", 0.4977, 0.3309, 0.5886], ["N", 0.6733, 0.6713, 0.5861], ["N", 0.8266, 0.9974, 0.5862], ["N", 0.6645, 0.1715, 0.587], ["N", 0.8366, 0.5033, 0.5876], ["N", 0.0049, 0.8424, 0.5892], ["N", 0.002, 0.3357, 0.5894], ["Ga", 0.1673, 0.6671, 0.5455], ["Ga", 0.3325, 0.9993, 0.5445], ["Ga", 0.1664, 0.1673, 0.5441], ["Ga", 0.3337, 0.5001, 0.5445], ["Ga", 0.5003, 0.8319, 0.5465], ["Ga", 0.4994, 0.3328, 0.5457], ["Ga", 0.6682, 0.6682, 0.5452], ["Ga", 0.8319, 0.9986, 0.5453], ["Ga", 0.6668, 0.1677, 0.545], ["Ga", 0.8345, 0.5011, 0.5456], ["Ga", 0.0009, 0.8348, 0.5463], ["Ga", 0.0007, 0.3342, 0.5464], ["N", 0.0, 0.5, 0.5316], ["N", 0.1667, 0.8333, 0.5316], ["N", 0.0, 0.0, 0.5316], ["N", 0.1667, 0.3333, 0.5316], ["N", 0.3333, 0.6667, 0.5316], ["N", 0.3333, 0.1667, 0.5316], ["N", 0.5, 0.5, 0.5316], ["N", 0.6667, 0.8333, 0.5316], ["N", 0.5, 0.0, 0.5316], ["N", 0.6667, 0.3333, 0.5316], ["N", 0.8333, 0.6667, 0.5316], ["N", 0.8333, 0.1667, 0.5316], ["Ga", 0.0, 0.5, 0.4897], ["Ga", 0.1667, 0.8333, 0.4897], ["Ga", 0.0, 0.0, 0.4897], ["Ga", 0.1667, 0.3333, 0.4897], ["Ga", 0.3333, 0.6667, 0.4897], ["Ga", 0.3333, 0.1667, 0.4897], ["Ga", 0.5, 0.5, 0.4897], ["Ga", 0.6667, 0.8333, 0.4897], ["Ga", 0.5, 0.0, 0.4897], ["Ga", 0.6667, 0.3333, 0.4897], ["Ga", 0.8333, 0.6667, 0.4897], ["Ga", 0.8333, 0.1667, 0.4897], ["N", 0.1667, 0.6667, 0.476], ["N", 0.3333, 1.0, 0.476], ["N", 0.1667, 0.1667, 0.476], ["N", 0.3333, 0.5, 0.476], ["N", 0.5, 0.8333, 0.476], ["N", 0.5, 0.3333, 0.476], ["N", 0.6667, 0.6667, 0.476], ["N", 0.8333, 1.0, 0.476], ["N", 0.6667, 0.1667, 0.476], ["N", 0.8333, 0.5, 0.476], ["N", 0.0, 0.8333, 0.476], ["N", 1.0, 0.3333, 0.476], ["Ga", 0.1667, 0.6667, 0.434], ["Ga", 0.3333, 1.0, 0.434], ["Ga", 0.1667, 0.1667, 0.434], ["Ga", 0.3333, 0.5, 0.434], ["Ga", 0.5, 0.8333, 0.434], ["Ga", 0.5, 0.3333, 0.434], ["Ga", 0.6667, 0.6667, 0.434], ["Ga", 0.8333, 1.0, 0.434], ["Ga", 0.6667, 0.1667, 0.434], ["Ga", 0.8333, 0.5, 0.434], ["Ga", 0.0, 0.8333, 0.434], ["Ga", 1.0, 0.3333, 0.434], ["N", 0.0, 0.5, 0.4203], ["N", 0.1667, 0.8333, 0.4203], ["N", 0.0, 0.0, 0.4203], ["N", 0.1667, 0.3333, 0.4203], ["N", 0.3333, 0.6667, 0.4203], ["N", 0.3333, 0.1667, 0.4203], ["N", 0.5, 0.5, 0.4203], ["N", 0.6667, 0.8333, 0.4203], ["N", 0.5, 0.0, 0.4203], ["N", 0.6667, 0.3333, 0.4203], ["N", 0.8333, 0.6667, 0.4203], ["N", 0.8333, 0.1667, 0.4203], ["Ga", 0.0, 0.5, 0.3784], ["Ga", 0.1667, 0.8333, 0.3784], ["Ga", 0.0, 0.0, 0.3784], ["Ga", 0.1667, 0.3333, 0.3784], ["Ga", 0.3333, 0.6667, 0.3784], ["Ga", 0.3333, 0.1667, 0.3784], ["Ga", 0.5, 0.5, 0.3784], ["Ga", 0.6667, 0.8333, 0.3784], ["Ga", 0.5, 0.0, 0.3784], ["Ga", 0.6667, 0.3333, 0.3784], ["Ga", 0.8333, 0.6667, 0.3784], ["Ga", 0.8333, 0.1667, 0.3784], ["N", 0.1667, 0.6667, 0.3647], ["N", 0.3333, 1.0, 0.3647], ["N", 0.1667, 0.1667, 0.3647], ["N", 0.3333, 0.5, 0.3647], ["N", 0.5, 0.8333, 0.3647], ["N", 0.5, 0.3333, 0.3647], ["N", 0.6667, 0.6667, 0.3647], ["N", 0.8333, 1.0, 0.3647], ["N", 0.6667, 0.1667, 0.3647], ["N", 0.8333, 0.5, 0.3647], ["N", 0.0, 0.8333, 0.3647], ["N", 1.0, 0.3333, 0.3647], ["H", 0.3333, 1.0, 0.3429], ["H", 0.1667, 0.1667, 0.3429], ["H", 0.3333, 0.5, 0.3429], ["H", 0.5, 0.8333, 0.3429], ["H", 0.6667, 0.6667, 0.3429], ["H", 0.6667, 0.1667, 0.3429], ["H", 0.8333, 0.5, 0.3429], ["H", 0.0, 0.8333, 0.3429], ["H", 1.0, 0.3333, 0.3429], ["Ga", 0.9993, 0.502, 0.0004], ["Ga", 0.1708, 0.8379, 0.001], ["Ga", 0.0036, 0.9975, 0.9967], ["Ga", 0.155, 0.3205, 0.9942], ["Ga", 0.3285, 0.6655, 0.0031], ["Ga", 0.331, 0.1629, 0.0026], ["Ga", 0.5001, 0.498, 0.0052], ["Ga", 0.665, 0.8416, 0.002], ["Ga", 0.5091, 0.9903, 0.0031], ["Ga", 0.6587, 0.3322, 0.9991], ["Ga", 0.8445, 0.6733, 0.9934], ["Ga", 0.8346, 0.1667, 0.9988], ["N", 0.1666, 0.6682, 0.0154], ["N", 0.3422, 0.9996, 0.0142], ["N", 0.1618, 0.1639, 0.0139], ["N", 0.3266, 0.4933, 0.0103], ["N", 0.4915, 0.8199, 0.0184], ["N", 0.4972, 0.3331, 0.0163], ["N", 0.6699, 0.6702, 0.0104], ["N", 0.8392, 0.0012, 0.0134], ["N", 0.6677, 0.1675, 0.0136], ["N", 0.8291, 0.5018, 0.0118], ["N", 0.0007, 0.8324, 0.013], ["N", 0.0005, 0.3336, 0.0126], ["Ga", 0.1662, 0.6672, 0.0563], ["Ga", 0.3344, 0.9995, 0.0559], ["Ga", 0.1644, 0.1662, 0.0549], ["Ga", 0.3301, 0.4978, 0.0552], ["Ga", 0.4989, 0.832, 0.0583], ["Ga", 0.5001, 0.332, 0.057], ["Ga", 0.6697, 0.6688, 0.0548], ["Ga", 0.8363, 0.0017, 0.055], ["Ga", 0.6678, 0.1678, 0.0554], ["Ga", 0.8326, 0.5012, 0.0541], ["Ga", 0.9993, 0.8335, 0.0546], ["Ga", 0.0004, 0.3331, 0.0545], ["N", 0.0, 0.5, 0.0693], ["N", 0.1667, 0.8333, 0.0693], ["N", 0.0, 0.0, 0.0693], ["N", 0.1667, 0.3333, 0.0693], ["N", 0.3333, 0.6667, 0.0693], ["N", 0.3333, 0.1667, 0.0693], ["N", 0.5, 0.5, 0.0693], ["N", 0.6667, 0.8333, 0.0693], ["N", 0.5, 0.0, 0.0693], ["N", 0.6667, 0.3333, 0.0693], ["N", 0.8333, 0.6667, 0.0693], ["N", 0.8333, 0.1667, 0.0693], ["Ga", 0.0, 0.5, 0.1112], ["Ga", 0.1667, 0.8333, 0.1112], ["Ga", 0.0, 0.0, 0.1112], ["Ga", 0.1667, 0.3333, 0.1112], ["Ga", 0.3333, 0.6667, 0.1112], ["Ga", 0.3333, 0.1667, 0.1112], ["Ga", 0.5, 0.5, 0.1112], ["Ga", 0.6667, 0.8333, 0.1112], ["Ga", 0.5, 0.0, 0.1112], ["Ga", 0.6667, 0.3333, 0.1112], ["Ga", 0.8333, 0.6667, 0.1112], ["Ga", 0.8333, 0.1667, 0.1112], ["N", 0.1667, 0.6667, 0.125], ["N", 0.3333, 1.0, 0.125], ["N", 0.1667, 0.1667, 0.125], ["N", 0.3333, 0.5, 0.125], ["N", 0.5, 0.8333, 0.125], ["N", 0.5, 0.3333, 0.125], ["N", 0.6667, 0.6667, 0.125], ["N", 0.8333, 1.0, 0.125], ["N", 0.6667, 0.1667, 0.125], ["N", 0.8333, 0.5, 0.125], ["N", 0.0, 0.8333, 0.125], ["N", 1.0, 0.3333, 0.125], ["Ga", 0.1667, 0.6667, 0.1669], ["Ga", 0.3333, 1.0, 0.1669], ["Ga", 0.1667, 0.1667, 0.1669], ["Ga", 0.3333, 0.5, 0.1669], ["Ga", 0.5, 0.8333, 0.1669], ["Ga", 0.5, 0.3333, 0.1669], ["Ga", 0.6667, 0.6667, 0.1669], ["Ga", 0.8333, 1.0, 0.1669], ["Ga", 0.6667, 0.1667, 0.1669], ["Ga", 0.8333, 0.5, 0.1669], ["Ga", 0.0, 0.8333, 0.1669], ["Ga", 1.0, 0.3333, 0.1669], ["N", 0.0, 0.5, 0.1806], ["N", 0.1667, 0.8333, 0.1806], ["N", 0.0, 0.0, 0.1806], ["N", 0.1667, 0.3333, 0.1806], ["N", 0.3333, 0.6667, 0.1806], ["N", 0.3333, 0.1667, 0.1806], ["N", 0.5, 0.5, 0.1806], ["N", 0.6667, 0.8333, 0.1806], ["N", 0.5, 0.0, 0.1806], ["N", 0.6667, 0.3333, 0.1806], ["N", 0.8333, 0.6667, 0.1806], ["N", 0.8333, 0.1667, 0.1806], ["Ga", 0.0, 0.5, 0.2225], ["Ga", 0.1667, 0.8333, 0.2225], ["Ga", 0.0, 0.0, 0.2225], ["Ga", 0.1667, 0.3333, 0.2225], ["Ga", 0.3333, 0.6667, 0.2225], ["Ga", 0.3333, 0.1667, 0.2225], ["Ga", 0.5, 0.5, 0.2225], ["Ga", 0.6667, 0.8333, 0.2225], ["Ga", 0.5, 0.0, 0.2225], ["Ga", 0.6667, 0.3333, 0.2225], ["Ga", 0.8333, 0.6667, 0.2225], ["Ga", 0.8333, 0.1667, 0.2225], ["N", 0.1667, 0.6667, 0.2362], ["N", 0.3333, 1.0, 0.2362], ["N", 0.1667, 0.1667, 0.2362], ["N", 0.3333, 0.5, 0.2362], ["N", 0.5, 0.8333, 0.2362], ["N", 0.5, 0.3333, 0.2362], ["N", 0.6667, 0.6667, 0.2362], ["N", 0.8333, 1.0, 0.2362], ["N", 0.6667, 0.1667, 0.2362], ["N", 0.8333, 0.5, 0.2362], ["N", 0.0, 0.8333, 0.2362], ["N", 1.0, 0.3333, 0.2362], ["H", 0.3333, 1.0, 0.258], ["H", 0.1667, 0.1667, 0.258], ["H", 0.3333, 0.5, 0.258], ["H", 0.5, 0.8333, 0.258], ["H", 0.6667, 0.6667, 0.258], ["H", 0.6667, 0.1667, 0.258], ["H", 0.8333, 0.5, 0.258], ["H", 0.0, 0.8333, 0.258], ["H", 1.0, 0.3333, 0.258], ["Si", 0.9593, 0.2295, 0.936], ["O", 0.5261, 0.7184, 0.9281], ["O", 0.3909, 0.9306, 0.7849], ["B", 0.9179, 0.8925, 0.8723], ["B", 0.3126, 0.933, 0.8825], ["N", 0.4512, 0.2875, 0.6637], ["B", 0.6846, 0.1848, 0.8384], ["B", 0.1422, 0.1036, 0.7957], ["N", 0.9543, 0.1768, 0.7901], ["B", 0.7942, 0.8527, 0.7299], ["O", 0.3174, 0.0502, 0.7426], ["Si", 0.4955, 0.8284, 0.9445], ["N", 0.2451, 0.5795, 0.8731], ["N", 0.8655, 0.5846, 0.7434], ["B", 0.6118, 0.2896, 0.7961], ["Si", 0.7076, 0.8715, 0.6754], ["N", 0.0071, 0.1252, 0.6343], ["O", 0.7321, 0.52, 0.8417], ["B", 0.5186, 0.4106, 0.7209], ["N", 0.8146, 0.9419, 0.8721], ["N", 0.2374, 0.0837, 0.6363], ["N", 0.126, 0.6482, 0.915], ["N", 0.7846, 0.9246, 0.8169], ["B", 0.458, 0.3001, 0.9536], ["N", 0.8338, 0.6921, 0.7956], ["Si", 0.2523, 0.8063, 0.8005], ["N", 0.6406, 0.2472, 0.8598], ["N", 0.0109, 0.2337, 0.7308], ["B", 0.7803, 0.6001, 0.9329], ["B", 0.8263, 0.9862, 0.9025], ["Si", 0.8186, 0.547, 0.8123], ["O", 0.2194, 0.1394, 0.9119], ["O", 0.717, 0.3814, 0.6454], ["N", 0.3663, 0.5009, 0.8401], ["B", 0.2843, 0.0785, 0.8985], ["B", 0.7746, 0.9803, 0.8452], ["O", 0.024, 0.9761, 0.79], ["Si", 0.6212, 0.0622, 0.6597], ["Si", 0.7473, 0.6318, 0.7614], ["N", 0.3317, 0.0636, 0.6897], ["N", 0.0926, 0.526, 0.7257], ["Si", 0.4305, 0.8201, 0.7001], ["Si", 0.1871, 0.6714, 0.6538], ["Si", 0.157, 0.9719, 0.8404], ["B", 0.3794, 0.2155, 0.8147], ["B", 0.6819, 0.6513, 0.6446], ["N", 0.6081, 0.921, 0.9719], ["N", 0.0456, 0.5484, 0.9627], ["N", 0.3729, 0.3188, 0.7107], ["N", 0.2491, 0.0088, 0.8707], ["N", 0.4589, 0.2056, 0.7916], ["N", 0.8145, 0.6522, 0.6432], ["Si", 0.4292, 0.0753, 0.7683], ["Si", 0.9882, 0.106, 0.7049], ["O", 0.1794, 0.8698, 0.8196], ["N", 0.8624, 0.0337, 0.6792], ["N", 0.1471, 0.1849, 0.6874], ["B", 0.683, 0.3439, 0.936], ["Si", 0.9774, 0.3617, 0.7378], ["Si", 0.0964, 0.5439, 0.8023], ["B", 0.3673, 0.2111, 0.6894], ["Si", 0.311, 0.0003, 0.6537], ["B", 0.2567, 0.3257, 0.6987], ["O", 0.9221, 0.1202, 0.9091], ["O", 0.9779, 0.4353, 0.7705], ["B", 0.6594, 0.7401, 0.9231], ["N", 0.8044, 0.3025, 0.731], ["B", 0.2683, 0.6924, 0.8528], ["O", 0.68, 0.2323, 0.8103], ["N", 0.814, 0.1566, 0.9582], ["N", 0.5417, 0.5274, 0.64], ["Si", 0.025, 0.5926, 0.7523], ["Si", 0.5757, 0.6771, 0.7308], ["B", 0.4363, 0.3955, 0.649], ["Si", 0.9127, 0.1035, 0.7555], ["N", 0.245, 0.6794, 0.8227], ["N", 0.266, 0.5803, 0.6397], ["N", 0.5711, 0.9099, 0.6778], ["N", 0.6005, 0.3331, 0.9613], ["N", 0.4264, 0.6861, 0.7218], ["N", 0.5642, 0.3751, 0.8866], ["Si", 0.7874, 0.4442, 0.7192], ["N", 0.8671, 0.713, 0.9525], ["B", 0.3388, 0.5242, 0.8686], ["B", 0.2655, 0.4702, 0.6562], ["N", 0.1536, 0.4193, 0.8037], ["Si", 0.1789, 0.1547, 0.9455], ["Si", 0.5176, 0.4727, 0.9064], ["N", 0.7673, 0.1059, 0.6393], ["B", 0.2704, 0.4666, 0.8213], ["O", 0.4117, 0.9321, 0.7192], ["N", 0.6903, 0.7891, 0.6434], ["O", 0.4409, 0.3876, 0.9351], ["Si", 0.1768, 0.7012, 0.9495], ["Si", 0.6094, 0.3115, 0.6738], ["B", 0.6827, 0.0381, 0.9513], ["N", 0.2974, 0.8009, 0.8751], ["O", 0.965, 0.3595, 0.9185], ["N", 0.2256, 0.8332, 0.6413], ["N", 0.2484, 0.4484, 0.6878], ["N", 0.3813, 0.0277, 0.9073], ["N", 0.7189, 0.7714, 0.7549], ["N", 0.6228, 0.3864, 0.7071], ["O", 0.1822, 0.2299, 0.7812], ["N", 0.1148, 0.2689, 0.9536], ["O", 0.1954, 0.8432, 0.9623], ["B", 0.6168, 0.2776, 0.889], ["Si", 0.9248, 0.869, 0.9341], ["O", 0.4086, 0.5067, 0.8913], ["N", 0.2633, 0.7109, 0.6873], ["Si", 0.9729, 0.5011, 0.9292], ["N", 0.0389, 0.9974, 0.956], ["O", 0.6334, 0.182, 0.6813], ["O", 0.4582, 0.3199, 0.8334], ["N", 0.572, 0.5244, 0.7418], ["B", 0.8826, 0.0939, 0.6508], ["N", 0.6709, 0.6165, 0.9183], ["Si", 0.8646, 0.5391, 0.6551], ["Si", 0.597, 0.3759, 0.8519], ["O", 0.3379, 0.7215, 0.9585], ["O", 0.9516, 0.525, 0.8183], ["N", 0.3285, 0.1919, 0.9641], ["O", 0.9685, 0.8706, 0.8986], ["N", 0.9777, 0.8846, 0.8448], ["N", 0.7338, 0.0865, 0.836], ["O", 0.4836, 0.0457, 0.6397], ["N", 0.5688, 0.9914, 0.929], ["B", 0.097, 0.2776, 0.7924], ["N", 0.1398, 0.6852, 0.7771], ["O", 0.8715, 0.5107, 0.6891], ["O", 0.6953, 0.4297, 0.7895], ["N", 0.0151, 0.5586, 0.6422], ["N", 0.7037, 0.7822, 0.7053], ["N", 0.2301, 0.1206, 0.8192], ["B", 0.3485, 0.0103, 0.717], ["B", 0.2215, 0.6707, 0.8919], ["Si", 0.8961, 0.8601, 0.8111], ["Si", 0.2493, 0.5787, 0.7084], ["Si", 0.7842, 0.0698, 0.8011], ["O", 0.5799, 0.1565, 0.7525], ["N", 0.628, 0.2283, 0.9164], ["N", 0.8055, 0.4811, 0.9285], ["N", 0.2815, 0.3536, 0.6416], ["B", 0.7099, 0.1756, 0.7485], ["N", 0.7446, 0.0776, 0.7627], ["B", 0.5206, 0.0806, 0.9182], ["N", 0.9208, 0.9839, 0.7324], ["N", 0.7749, 0.881, 0.9254], ["Si", 0.1624, 0.1747, 0.6507]]}, "definitions": "The barrier for holes is the channel's valence edge less the insulator's, and that for electrons is the insulator's conduction edge less the channel's. By our own rule, the glass's valence edge passes over one filled level for every 20 anions, which in oxides usually puts it 0.2 to 0.7 eV under the highest, and with nitrogen can put it further. Its conduction edge passes over up to as many empty levels that are spread over fewer than ten atoms.", "run_times": ["r²SCAN and HSE06 on the channel's crystal (4 atoms): 11 s on 16 vCPUs (Intel Xeon).", "melt, quench and vibrations of the glass with PET-MAD, 6 runs (138 atoms): 3,521 to 3,657 s each on 4 vCPUs (AMD EPYC).", "r²SCAN relaxation of the glass in the DFT code, with no result, 2 runs: 239 to 408 s each on 16 vCPUs (AMD EPYC, Intel Xeon).", "r²SCAN relaxation of the glass in the DFT code, 4 runs (138 atoms): 131 to 384 s each on 16 vCPUs (AMD EPYC, Intel Xeon).", "levels of the glass in the DFT code, once with HSE06 and twice with dielectric-dependent PBE0, 4 runs (138 atoms): 196 to 480 s each on 16 vCPUs (AMD EPYC, Intel Xeon).", "melt and quench of the insulator on the channel with PET-MAD, 10 runs (317 atoms): 929 to 4,450 s each on 16 vCPUs (AMD EPYC, Intel Xeon).", "r²SCAN relaxation of the stack in the DFT code, 10 runs (407 atoms): 324 to 1,122 s each on 16 vCPUs (AMD EPYC, Intel Xeon)."]}